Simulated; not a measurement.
{"formula": "Ti2SnC", "space_group": "P6_3/mmc", "property": "relaxed structure and ground state", "method": {"name": "r²SCAN+rVV10", "program": "dft", "spin_orbit_shift_from": {"band gap": "r²SCAN+rVV10+SOC", "formation energy": "r²SCAN+rVV10+SOC"}, "in_general": "The crystal is relaxed with density functional theory in a plane-wave PAW code, using r²SCAN+rVV10, with spin. That is r²SCAN, a meta-GGA functional, with the nonlocal rVV10 term for dispersion forces. DFT starts from a learned potential's guess (PET-MAD or PET-OMat) where that lies near the starting structure, and from the starting structure too where the guess goes far. A few collinear magnetic orders are tried wherever a moment survives, and the relaxation keeps the starting symmetry unless such an order lowers it. All this is at 0 K, for perfectly ordered crystals, without zero-point energy, spin–orbit coupling or a Hubbard U."}, "structure": {"cell": {"a": 3.155, "c": 13.696}, "sites": [["Ti", "4f", "1/3", "2/3", 0.5812], ["Sn", "2c", "1/3", "2/3", 0.25], ["C", "2a", 0, 0, 0]], "relaxed_in": "r²SCAN+rVV10", "starting_structure": "a calculated one from the Materials Project", "before_relaxation": {"space_group": "P6_3/mmc", "cell": {"a": 3.17, "c": 13.695}, "sites": [["Ti", "4f", "1/3", "2/3", 0.5813], ["Sn", "2c", "1/3", "2/3", 0.25], ["C", "2a", 0, 0, 0]]}}, "values": {"volume_Å3_per_atom": 14.76, "density_g_per_cm3": 6.37, "formation_energy_eV_per_atom": -0.838, "cohesive_energy_eV_per_atom": 6.09, "band_gap_eV": 0.0, "formation_energy_with_spin_orbit_eV_per_atom": -0.838, "band_gap_with_spin_orbit_eV": 0.0, "magnetic_order": "none"}, "notes_on_the_results": {"notes": ["Relaxed Ti₂SnC: space group P6_3/mmc, 8 atoms in the primitive cell, 14.76 Å³ per atom, 6.37 g/cm³", "Neighbours: Ti has 3 C at 2.13 Å, 9 Ti (3 at 2.87 and 6 at 3.15 Å) and 3 Sn at 2.94 Å. Sn has 6 Ti at 2.94 Å and 6 Sn at 3.15 Å [anticuboctahedron]. C has 6 Ti at 2.13 Å [CTi₆ octahedron, angles 85 to 95°].", "Formation energy: −0.838 eV per atom, from ω-Ti (space group P6/mmm, lower in r²SCAN+rVV10 than its usual form), grey Sn (space group Fd-3m) and graphite (space group P6_3/mmc).", "Magnetism: no moments. No lower state came from starting with parallel spins.", "Band gap (r²SCAN+rVV10): none, so it is a metal. The density of states at the Fermi level, averaged over about 0.1 eV, is 0.43 per eV per atom.", "In r²SCAN+rVV10 it is a metal with spin–orbit coupling and without it. The coupling hardly changes the density of states at the Fermi level.", "In r²SCAN+rVV10 the coupling hardly changes the formation energy."]}, "run_times": {"this_calculation": ["r²SCAN+rVV10 single point, 5 runs (8 atoms): from 6 s (363 k-points, spin-polarised, light settings) to 19 s (1,024 k-points) on 4 vCPUs, summing to 56 s.", "r²SCAN+rVV10 relaxation, 2 runs (8 atoms): 7 s (432 k-points, 6 steps) and 7 s (1,024 k-points, 5 steps) on 16 vCPUs (AMD EPYC).", "r²SCAN+rVV10 single point with band energies (8 atoms, 441 k-points, bands at 164 k-points): 7 s on 16 vCPUs (Intel Xeon).", "r²SCAN+rVV10 single point with density of states (8 atoms, 243 k-points, 1,944-point k-mesh for the density of states): 7 s on 4 vCPUs (Intel Xeon).", "r²SCAN+rVV10+SOC single point with density of states (8 atoms, 243 k-points, 1,944-point k-mesh for the density of states): 13 s on 16 vCPUs (Intel Xeon).", "Together these used 13 vCPU-minutes."]}}